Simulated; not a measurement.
{"formula": "CdVBr4", "space_group": "C2/m", "property": "magnetic ground state among collinear orders", "method": {"name": "r²SCAN+U+rVV10 (U = 1 eV on V)", "program": "dft", "known_error": "On oxides and halides with a U in our tests, it told rightly whether a magnet has a net moment or is an antiferromagnet in 158 of 184, missed measured ordered moments by 0.3 μB on average, and gave an order to 10 of 11 that really have none. Its competing phases and elements may have used any of our builds. Put on one zero, their energies agreed within 0.13 meV per atom in nine of ten, but about one magnetic run in fifty ended in another state."}, "notes": ["The moments are spins alone, and a site's is that within a sphere whose radius is about 0.4 of its atom's shortest bond.", "In our tests on five chlorides and bromides, the gap in r²SCAN with a U was up to 1.5 eV too narrow."], "caution": "Some of these results are doubtful; see the notes after them.", "structure": {"cell": {"a": 14.171, "b": 3.891, "c": 6.783, "beta": 118.77}, "sites": [["Cd", "2a", 0, 0, 0], ["V", "2d", 0, 0.5, 0.5], ["Br", "4i", 0.1206, 0, 0.4666], ["Br", "4i", 0.3766, 0, 0.0563]], "relaxed_in": "r²SCAN+U+rVV10 (U = 1 eV on V)", "starting_structure": "a calculated one from the Alexandria database"}, "values": {"magnetic_order": "antiferromagnetic", "kind_of_order_is_decided_in_this_method": true, "net_moment_μB_per_formula_unit": 0.0, "site_moments_μB": {"V": [2.59, -2.59]}, "list_of_orders": [{"order": "the ground state's order (spins opposed in none of the V–V pairs at 3.89 Å, all at 6.78 Å, none at 7.33 Å and all at 7.35 Å)", "energy_meV_per_magnetic_atom": -2.6}, {"order": "spins opposed in none of the V–V pairs at 3.89 Å, all at 6.78 Å, all at 7.33 Å and none at 7.35 Å", "energy_meV_per_magnetic_atom": -2.6}, {"order": "parallel spins", "energy_meV_per_magnetic_atom": 0}, {"order": "spins opposed in all of the V–V pairs at 3.89 Å, none at 6.78 Å, half at 7.33 Å and half at 7.35 Å", "energy_meV_per_magnetic_atom": 0.1}]}, "ground_state": {"method": "r²SCAN+U+rVV10", "program": "dft", "energy_above_hull_meV_per_atom": 5}, "notes_on_the_results": {"notes": ["By their coarse meshes of k-points, the list's energies can be several meV off.", "Spins are parallel out to 3.89 Å, and opposed in all of the V–V pairs at 6.78 Å and in none at 7.33 Å.", "This is the lowest state found from 11 collinear starts. The list's distances and energies, per V, are from rougher runs with fewer k-points, on the structure relaxed from parallel spins. With the two compared states relaxed and with the full k-points, this state lies 2.6 meV per V below parallel spins. The list leaves out further states, from +0.2 up."]}}